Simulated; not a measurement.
{"formula": "LaIr2GaSi", "space_group": "I4mm", "property": "orbital make-up of the electronic states", "method": {"name": "r²SCAN, with Löwdin's projections of the states", "program": "our DFT code", "known_error": "In our tests on 61 crystals, our DFT code and VASP agreed within 0.05 eV on a centre and 1 point on a share nine times in ten, but another choice of orbitals often changes a share by 10 to 60% of itself, and typically moves a centre by 0.1 eV, or by 0.3 for an early metal's d and 0.7 for a metal's p."}, "notes": ["Our DFT code projects the states on free atoms' orbitals, made orthogonal by Löwdin's method, and our own script averages over energy, so counts and shares are approximate.", "A shell's centre is the mean energy of the middle 80% of its filled states, over all its element's atoms, and its marks are the means around their 10% and 90% points. Its count includes its share of the bonds, so a formally empty shell has one too.", "Energies are from the Fermi level, and states are counted down to −12 eV, or −17 for La 5d, Ga 4s, Ga 4p and Si 3p. A shell may have gaps between its marks, so its centre is a mean and needn't be a level. Weight in a distant band can pull a mark far out, and the centre too.", "Densities of states are of both spins, and are converged to about 5%, except beside narrow peaks and in dips. Those at the Fermi level are averaged over about 0.1 eV, so beside a steep edge they take in its tail.", "The rest of the states lies in shells that aren't named, such as most elements' outer s, or in no orbital, as between the atoms. Most metals' empty p shells aren't projected on, so their neighbours' counts and shares take in part of that weight.", "The d shell of La is wide enough to take in part of the neighbours' states, so its weight in the filled states and at the Fermi level can be too high.", "The f shell of La is empty in the free atom, so its count is mixed in from other states, and its weight in the filled states and at the Fermi level depends much on the projection.", "These states are calculated without spin–orbit coupling, which would split Ir 5d."], "values": {"filled_shells": {"La 5d": {"electrons_per_atom": 2.1, "centre_eV": -2.99, "lower_mark_eV": -7.7, "upper_mark_eV": -0.4}, "La 4f": {"electrons_per_atom": 0.2, "centre_eV": -2.23, "lower_mark_eV": -5.4, "upper_mark_eV": -0.3}, "Ir 5d": {"electrons_per_atom": 8.0, "centre_eV": -3.18, "lower_mark_eV": -5.6, "upper_mark_eV": -1.5}, "Ga 4s": {"electrons_per_atom": 1.1, "centre_eV": -7.18, "lower_mark_eV": -8.9, "upper_mark_eV": -2.5}, "Ga 4p": {"electrons_per_atom": 2.2, "centre_eV": -3.33, "lower_mark_eV": -7.2, "upper_mark_eV": -0.8}, "Si 3p": {"electrons_per_atom": 2.7, "centre_eV": -4.1, "lower_mark_eV": -6.7, "upper_mark_eV": -1.1}}, "states_at_the_fermi_level_per_eV_per_atom": 0.45, "mean_states_per_eV_per_atom_in_ranges_from_the_fermi_level": {"−1.5 to 0 eV": 0.44, "−0.3 to 0 eV": 0.41, "0 to 0.3 eV": 0.37, "0 to 1.5 eV": 0.51}, "shares_at_the_fermi_level_percent": {"La 5d": 34, "Ir 5d": 26, "Ga 4p": 13, "Si 3p": 10, "La 4f": 4, "Ga 4s": 1, "the rest": 12}, "states_at_the_fermi_level_per_eV_per_atom_of_its_element": {"La 5d": 0.77, "La 4f": 0.081, "Ir 5d": 0.29, "Ga 4s": 0.031, "Ga 4p": 0.29, "Si 3p": 0.22}}, "structure": {"cell": {"a": 4.199, "c": 10.353}, "sites": [["La", "2a", 0, 0, 0], ["Ir", "4b", 0, 0.5, 0.2429], ["Ga", "2a", 0, 0, 0.3761], ["Si", "2a", 0, 0, 0.6351]], "relaxed_in": "r²SCAN", "starting_structure": "a calculated one from the Open Quantum Materials Database"}, "ground_state": {"method": "r²SCAN", "program": "our DFT code", "energy_above_hull_meV_per_atom": 8, "magnetic_order": "none"}, "notes_on_the_results": {"notes": ["Within 1.5 eV of the Fermi level the density of states, per eV and atom and averaged over about 0.1 eV, is highest (0.96) at +1.30 eV. Within 1.5 eV of the Fermi level it is lowest (0.30) at +0.50 eV.", "The remaining notes are on the crystal's structure and ground state.", "The crystal lies 8 meV per atom above another structure of this formula, one from OQMD in space group P4/nmm."]}, "run_times": {"this_property": ["Our DFT code, r²SCAN single point with density of states (5 atoms, 9×9×9 k-mesh, 17×17×17 k-mesh for the density of states): 50 s on 4 vCPUs (AMD EPYC)."]}}